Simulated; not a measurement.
{"formula": "Nb2Rh2GaSb", "space_group": "I-42d", "property": "Pockels effect", "method": {"name": "r²SCAN perturbation theory for χ⁽²⁾, the Raman tensors, the Born charges and the vibrations at Γ, in a clamped cell at 0 K and at low optical frequency", "program": "The DFT code, with our own scripts for combining those by Veithen, Gonze and Ghosez's formula", "known_error": "The error of these figures isn't known, since our tests against measurement counted no such run."}, "notes": ["The values leave out spin–orbit coupling.", "The remaining notes are on the crystal's structure and ground state.", "In an intermetallic compound, boride, carbide or silicide of a transition metal, the gap in r²SCAN can be too wide as well as too narrow."], "caution": "Some of these results are doubtful; see the notes after them.", "structure": {"cell": {"a": 6.069, "c": 12.111}, "sites": [["Nb", "8c", 0, 0, 0.2441], ["Rh", "8d", 0.2461, 0.25, 0.125], ["Ga", "4a", 0, 0, 0], ["Sb", "4b", 0, 0, 0.5]], "relaxed_in": "r²SCAN", "starting_structure": "a calculated one from the Open Quantum Materials Database"}, "values": {"largest_r_pm_per_V": null, "largest_n3r_pm_per_V": null, "largest_n3r_over_the_permittivity_along_the_field_pm_per_V": null}, "ground_state": {"method": "r²SCAN", "program": "dft", "energy_above_hull_meV_per_atom": 3, "magnetic_order": "none"}, "notes_on_the_results": {"notes": ["This run failed a check, so its figures are only in these notes, as calculated, and aren't given as values. In r²SCAN the least direct gap is only 0.51 eV, under our limit of 0.7 eV, below which a response of third order depends strongly on the gap, and may not be converged.", "The electrons' response keeps r²SCAN's own gap, which is about 0.5 eV on its k-mesh, though a mesh can miss the band edges. The cell is clamped, as above its acoustic resonances, so the part that a piezoelectric strain adds is left out.", "r in pm/V, with its electrons' and its ions' parts in brackets, and x, y and z along a, b and c: r₄₁ = +2.51 (+1.71, +0.80), r₆₃ = +2.50 (+1.70, +0.80), and symmetry gives the rest.", "The largest coefficient for any polarisation of the light and direction of the field is 2.89 pm/V, for light polarised at θ = 55° from z and φ = 45° from x, and a field at θ = 55° from z and φ = 45° from x. The clamped permittivity along that field is 31.0.", "Of that coefficient, taken as positive, the electrons give +1.97 pm/V and the ions +0.93. The ions' largest parts come from the vibrations at 229 cm⁻¹ (+0.26 pm/V, with its kinetic energy 53% on Rh, 25% on Nb and 17% on Sb), 220 cm⁻¹ (+0.17 pm/V, with 39% on Nb, 30% on Ga and 30% on Rh) and 187 cm⁻¹ (+0.14 pm/V, with 49% on Ga, 36% on Nb and 12% on Sb).", "The electrons' refractive index n at low frequency is 4.670 for light polarised across c and 4.657 along it. A field E changes the refractive index n by −n³rE/2.", "The product n³r reaches 294 pm/V, for about the same light and field as r.", "The ratio of n³r to the clamped permittivity along the field reaches 9.48 pm/V, for about the same light and field as r."]}, "run_times": {"this_property": ["r²SCAN DFPT Raman tensors and χ⁽²⁾ with their ground state (12 atoms, 4×4×4 k-mesh, 7×7×7 k-mesh for the density and further k-points of its own for the field's response): 15 min on 16 vCPUs (Intel Xeon).", "r²SCAN DFPT Γ-point phonons, permittivity and Born charges with their ground state (12 atoms, 200 k-points, further k-points of its own for the field's response): 4.5 min on 16 vCPUs (Intel Xeon).", "Together these used 5.2 vCPU-hours."]}}